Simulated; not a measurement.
{"material": "amorphous SiO₂/largely crystalline HfO₂ with an oxide layer of 75% Sn and 25% Na", "family": "dipole layers between amorphous silica and largely crystalline hafnia", "design": {"dopant": "Na", "codopant": "Sn", "share": 75}, "added_cations_1e14_per_cm2": {"Na": 1.81, "Sn": 5.44}, "method": "Learned potentials made this structure. NEP89 quenched the two films, and PET-MAD relaxed them, and then, with every mass set to 25 u, melted the middle of the stack at 5000 K, held it at 3200 K for 4.5 ps, cooled it to 1400 K in 9 ps and then to 100 K, and relaxed it. r²SCAN at 500 eV (PAW, Γ point, dipole correction) then relaxed it for up to 12 steps, towards 0.12 eV/Å. Atoms tagged 0 stayed where the potentials put them, and those tagged 2 moved as one body. The undoped stacks' and crystalline oxides' values were calculated beforehand in the DFT code, with the same PAW files. A threshold shift is the vacuum step of a blank, which is the same stack with a layer of HfO₂, less this stack's.", "check_against_measurements": "This method missed its check: for six elements, differences between mean shifts were 0.32 V off, where 0.25 was allowed and predicting no change gives 0.44. That supports a large change's direction, and not its size. The other quantities are unchecked. No measured shift was compared for Na. No measured shift was compared for Sn.", "limits": "There is no silicon channel, gate metal or fixed charge, and the layer was put at the interface by hand. The potentials have no explicit long-range electrostatics. PET-MAD's energies favour large dipoles more than r²SCAN's do, so it probably exaggerates differences between layers. The slab's free faces can set its gap. The melt's height is fixed by an assumed volume for each oxide, which the added thickness mostly repeats.", "note": "This is one small glass. Its step scatters from glass to glass by 0.6 to 1.2 V, depending on the layer, so only the mean of many is a prediction. A state's shares are as the DFT code divides it among the atoms, and another division would give other shares.", "zero_of_the_shifts": "The blank only adds HfO₂ to HfO₂, which should shift nothing, yet its vacuum step lies 0.26 ± 0.05 V from that of the stack with no layer, for an unknown cause. So the zero of these shifts is unsure by about that much, and those from the blank were mostly more negative than the measured ones.", "threshold_shift_of_all_cells_V": {"mean": -0.454, "standard_error": 0.077, "cells": 123, "mean_from_the_stack_with_no_layer": -0.196}, "r2SCAN": {"vacuum_step_hafnia_less_silica_eV": -0.924, "slab_gap_eV": 2.211, "highest_filled_state_shares": {"O": 0.95, "Si": 0.0, "Hf": 0.0, "Sn": 0.04, "Na": 0.01}, "lowest_empty_state_shares": {"O": 0.56, "Si": 0.01, "Hf": 0.05, "Sn": 0.37, "Na": 0.01}, "threshold_shift_V": -0.366, "largest_force_left_eV_per_angstrom": 0.056, "dopants": {"Na": {"effective_coordination_number": 2.63, "oxygen_bond_angstrom": 2.292, "share_of_its_oxygens_on_Si": 0.2, "share_of_its_oxygens_on_Hf": 0.6}, "Sn": {"effective_coordination_number": 4.76, "oxygen_bond_angstrom": 2.033, "share_of_its_oxygens_on_Si": 0.38, "share_of_its_oxygens_on_Hf": 0.65}}, "Si_O_Si_bridges": 41, "oxygens_on_one_Si": 14, "O_O_bonds": 0}, "structure_from_the_learned_potentials": {"cell_angstrom": [10.5, 10.5, 29.0], "elements": "O Si O Si O O O Si Si Si Si O O O O O O O Si O O O O O O O O Si Si O O O Si Si Si Si O O O O O Si O Si Si O O Si O O O Si Si Si O O Si O O O O O O O O O O Si Si O O Si O O O Hf Hf O O O O Hf Hf O O Hf O O O Hf Hf O Hf O O O O O O Hf Hf Hf O Hf Hf O O O O O O O O O Hf Hf Hf O O O O Hf Hf O O O Hf O O Hf O Hf Hf O Hf O O O O Hf O O O O Sn O O Sn Sn O O O Sn O Sn O Na Sn O O O Na O O O", "tags": "000111001000100001110011001000101100001100001110000111111100111110111110122111221122221221111121112222111211111111122221222222111121212122122222111111111111111111111", "positions_angstrom": [[5.39, 8.342, 5.767], [2.246, 3.444, 5.851], [2.34, 6.485, 7.835], [1.345, 0.342, 13.573], [9.044, 5.142, 10.599], [3.964, 10.403, 10.371], [1.194, 2.421, 5.134], [0.856, 8.887, 6.35], [7.884, 4.141, 9.988], [4.861, 2.137, 6.466], [2.404, 6.354, 6.206], [0.125, 1.775, 7.459], [9.147, 0.06, 10.43], [1.341, 10.381, 5.912], [5.27, 7.155, 8.083], [6.27, 3.005, 6.478], [5.158, 4.375, 8.326], [3.258, 4.06, 9.921], [1.363, 1.716, 11.193], [2.928, 0.56, 14.016], [3.773, 2.955, 5.559], [7.704, 4.504, 8.362], [5.448, 0.548, 12.358], [3.419, 5.239, 12.407], [3.962, 6.274, 5.838], [1.108, 8.76, 7.947], [2.509, 8.104, 10.002], [6.443, 4.4, 7.33], [5.823, 9.786, 6.381], [7.312, 9.922, 5.792], [6.679, 0.277, 10.03], [1.628, 7.661, 5.611], [10.032, 1.951, 16.938], [6.58, 4.261, 12.762], [0.986, 2.712, 8.439], [5.941, 8.342, 8.938], [6.418, 5.698, 6.338], [5.719, 9.681, 8.01], [1.461, 0.269, 11.927], [1.161, 9.399, 14.39], [4.353, 1.982, 8.017], [0.433, 1.247, 5.955], [5.031, 0.62, 5.908], [8.786, 10.09, 6.345], [8.928, 1.538, 11.108], [5.157, 8.17, 10.341], [3.661, 8.453, 12.338], [1.553, 7.498, 8.849], [9.752, 8.802, 6.082], [9.444, 0.815, 5.493], [1.853, 4.984, 5.516], [2.614, 4.28, 11.407], [0.071, 5.185, 10.07], [3.726, 8.846, 10.774], [10.356, 2.257, 11.374], [8.901, 2.463, 17.999], [5.315, 0.773, 10.772], [5.076, 2.323, 10.37], [0.121, 3.906, 9.086], [8.699, 10.322, 7.96], [7.532, 8.446, 9.315], [6.712, 4.364, 11.102], [8.027, 3.946, 13.498], [0.31, 6.659, 9.44], [1.65, 1.768, 9.594], [2.088, 3.343, 7.45], [1.164, 4.998, 11.233], [8.01, 10.029, 9.401], [4.414, 3.182, 9.16], [8.237, 2.56, 10.036], [8.164, 1.381, 12.5], [5.295, 6.881, 6.481], [10.492, 6.168, 14.775], [7.812, 0.612, 23.862], [7.484, 9.362, 22.049], [5.015, 5.984, 19.53], [6.032, 0.889, 16.683], [9.065, 8.125, 16.455], [10.253, 0.616, 23.811], [4.956, 9.368, 21.853], [8.89, 4.101, 20.008], [2.4, 4.235, 18.633], [1.122, 4.112, 22.338], [2.562, 4.11, 23.864], [5.003, 7.616, 23.811], [8.958, 5.862, 23.438], [0.948, 0.635, 20.222], [7.812, 4.112, 23.866], [2.235, 2.362, 22.05], [9.995, 2.209, 19.796], [4.441, 6.761, 13.087], [0.87, 7.594, 20.238], [10.11, 5.824, 19.687], [5.972, 0.64, 20.269], [2.562, 0.611, 23.864], [0.781, 2.047, 18.022], [7.449, 1.402, 15.367], [1.972, 4.219, 16.689], [7.484, 2.363, 22.051], [3.707, 5.861, 23.439], [3.708, 9.36, 23.438], [6.372, 4.113, 22.339], [1.978, 7.976, 16.541], [9.987, 9.406, 19.854], [5.156, 9.375, 19.506], [2.234, 9.362, 22.049], [6.588, 9.374, 17.894], [4.365, 7.63, 18.359], [4.39, 4.311, 18.371], [0.906, 4.107, 20.124], [0.954, 6.034, 18.165], [6.154, 4.14, 20.148], [2.999, 5.971, 19.598], [9.152, 5.271, 17.716], [5.061, 2.355, 19.572], [1.121, 0.612, 22.338], [8.958, 2.362, 23.439], [10.253, 4.117, 23.808], [10.207, 2.369, 21.854], [6.112, 7.662, 20.215], [7.813, 7.612, 23.863], [1.122, 7.612, 22.336], [8.958, 9.362, 23.438], [2.562, 7.61, 23.862], [10.206, 9.371, 21.852], [10.206, 5.87, 21.852], [3.232, 9.238, 15.27], [4.551, 0.639, 18.23], [9.871, 0.46, 16.389], [2.315, 7.687, 18.598], [2.234, 5.86, 22.049], [2.376, 0.574, 18.52], [6.372, 7.612, 22.338], [0.735, 9.375, 18.296], [6.371, 0.611, 22.337], [8.917, 0.526, 19.798], [7.485, 5.861, 22.052], [10.253, 7.617, 23.809], [5.045, 10.162, 15.294], [3.707, 2.361, 23.44], [4.957, 2.367, 21.855], [5.002, 4.116, 23.811], [5.003, 0.613, 23.81], [4.956, 5.87, 21.854], [7.686, 7.697, 17.813], [4.012, 7.36, 14.834], [3.043, 2.369, 19.352], [4.818, 1.453, 13.954], [0.278, 9.156, 16.301], [9.925, 3.101, 15.756], [0.188, 1.363, 13.946], [6.382, 2.545, 18.002], [8.827, 2.184, 14.182], [6.218, 5.828, 13.173], [0.228, 5.153, 16.325], [2.394, 10.485, 16.638], [8.912, 6.064, 13.33], [7.604, 4.091, 18.453], [6.646, 5.951, 18.045], [2.368, 2.758, 11.968], [3.091, 9.44, 19.499], [4.208, 4.352, 15.957], [5.407, 3.275, 13.26], [8.929, 7.646, 19.392], [4.805, 2.203, 15.765]]}, "structure_after_r2SCAN": {"cell_angstrom": [10.5, 10.5, 29.0], "elements": "O Si O Si O O O Si Si Si Si O O O O O O O Si O O O O O O O O Si Si O O O Si Si Si Si O O O O O Si O Si Si O O Si O O O Si Si Si O O Si O O O O O O O O O O Si Si O O Si O O O Hf Hf O O O O Hf Hf O O Hf O O O Hf Hf O Hf O O O O O O Hf Hf Hf O Hf Hf O O O O O O O O O Hf Hf Hf O O O O Hf Hf O O O Hf O O Hf O Hf Hf O Hf O O O O Hf O O O O Sn O O Sn Sn O O O Sn O Sn O Na Sn O O O Na O O O", "tags": "000111001000100001110011001000101100001100001110000111111100111110111110122111221122221221111121112222111211111111122221222222111121212122122222111111111111111111111", "positions_angstrom": [[5.39, 8.342, 5.767], [2.246, 3.444, 5.851], [2.34, 6.485, 7.835], [1.44, 0.448, 13.55], [9.056, 5.149, 10.592], [3.98, 10.422, 10.361], [1.194, 2.421, 5.134], [0.856, 8.887, 6.35], [7.891, 4.151, 9.982], [4.861, 2.137, 6.466], [2.404, 6.354, 6.206], [0.125, 1.775, 7.459], [9.143, 0.064, 10.433], [1.341, 10.381, 5.912], [5.27, 7.155, 8.083], [6.27, 3.005, 6.478], [5.158, 4.375, 8.326], [3.259, 4.09, 9.908], [1.397, 1.746, 11.176], [3.028, 0.65, 13.96], [3.773, 2.955, 5.559], [7.704, 4.504, 8.362], [5.506, 0.579, 12.34], [3.448, 5.282, 12.388], [3.962, 6.274, 5.838], [1.108, 8.76, 7.947], [2.513, 8.112, 9.997], [6.443, 4.4, 7.33], [5.823, 9.786, 6.381], [7.312, 9.922, 5.792], [6.682, 0.305, 10.0], [1.628, 7.661, 5.611], [10.172, 2.132, 16.88], [6.631, 4.329, 12.728], [0.986, 2.712, 8.439], [5.941, 8.342, 8.938], [6.418, 5.698, 6.338], [5.719, 9.681, 8.01], [1.512, 0.304, 11.907], [1.236, 9.526, 14.377], [4.353, 1.982, 8.017], [0.433, 1.247, 5.955], [5.031, 0.62, 5.908], [8.786, 10.09, 6.345], [8.952, 1.546, 11.109], [5.153, 8.18, 10.341], [3.661, 8.508, 12.338], [1.553, 7.498, 8.849], [9.752, 8.802, 6.082], [9.444, 0.815, 5.493], [1.853, 4.984, 5.516], [2.633, 4.317, 11.403], [0.081, 5.187, 10.064], [3.723, 8.871, 10.769], [10.384, 2.273, 11.322], [9.056, 2.644, 17.957], [5.328, 0.796, 10.76], [5.072, 2.345, 10.368], [0.121, 3.906, 9.086], [8.699, 10.322, 7.96], [7.528, 8.455, 9.33], [6.71, 4.417, 11.065], [8.103, 4.011, 13.41], [0.307, 6.659, 9.428], [1.688, 1.785, 9.578], [2.088, 3.343, 7.45], [1.17, 5.017, 11.232], [8.008, 10.04, 9.401], [4.405, 3.189, 9.156], [8.231, 2.569, 10.058], [8.256, 1.383, 12.534], [5.295, 6.881, 6.481], [10.605, 6.307, 14.695], [7.975, 0.812, 23.803], [7.647, 9.562, 21.99], [5.16, 6.173, 19.471], [6.16, 1.027, 16.656], [9.181, 8.313, 16.446], [10.416, 0.816, 23.752], [5.118, 9.568, 21.794], [9.036, 4.296, 19.962], [2.552, 4.425, 18.557], [1.284, 4.311, 22.279], [2.724, 4.31, 23.805], [5.165, 7.816, 23.752], [9.12, 6.062, 23.379], [1.108, 0.831, 20.159], [7.975, 4.311, 23.807], [2.397, 2.561, 21.991], [10.157, 2.409, 19.744], [4.48, 6.815, 13.059], [1.03, 7.79, 20.175], [10.264, 6.006, 19.633], [6.137, 0.834, 20.207], [2.725, 0.81, 23.805], [0.933, 2.226, 17.951], [7.565, 1.534, 15.34], [2.107, 4.398, 16.616], [7.647, 2.563, 21.992], [3.869, 6.061, 23.38], [3.87, 9.56, 23.378], [6.534, 4.313, 22.28], [2.087, 8.119, 16.494], [10.139, 9.606, 19.808], [5.287, 9.574, 19.48], [2.397, 9.562, 21.99], [6.728, 9.576, 17.85], [4.507, 7.826, 18.304], [4.54, 4.51, 18.295], [1.066, 4.299, 20.058], [1.103, 6.21, 18.105], [6.316, 4.327, 20.078], [3.151, 6.155, 19.544], [9.31, 5.431, 17.671], [5.207, 2.542, 19.52], [1.283, 0.812, 22.279], [9.121, 2.562, 23.38], [10.416, 4.317, 23.749], [10.37, 2.569, 21.795], [6.276, 7.858, 20.143], [7.975, 7.811, 23.804], [1.284, 7.812, 22.277], [9.12, 9.561, 23.379], [2.724, 7.81, 23.803], [10.368, 9.571, 21.793], [10.368, 6.07, 21.793], [3.339, 9.339, 15.223], [4.691, 0.82, 18.201], [10.022, 0.637, 16.335], [2.459, 7.871, 18.549], [2.397, 6.06, 21.99], [2.524, 0.757, 18.46], [6.534, 7.812, 22.279], [0.884, 9.573, 18.241], [6.534, 0.811, 22.278], [9.08, 0.727, 19.762], [7.647, 6.061, 21.993], [10.416, 7.817, 23.75], [5.164, 10.263, 15.254], [3.87, 2.561, 23.381], [5.119, 2.567, 21.796], [5.165, 4.316, 23.752], [5.165, 0.813, 23.751], [5.118, 6.07, 21.795], [7.808, 7.892, 17.8], [4.114, 7.433, 14.804], [3.196, 2.564, 19.283], [4.918, 1.513, 13.938], [0.393, 9.315, 16.273], [10.039, 3.269, 15.692], [0.324, 1.523, 13.896], [6.526, 2.722, 17.936], [8.946, 2.291, 14.151], [6.255, 5.884, 13.14], [0.368, 5.336, 16.264], [2.572, 10.619, 16.586], [9.106, 6.082, 13.153], [7.754, 4.268, 18.4], [6.804, 6.141, 17.997], [2.387, 2.796, 11.955], [3.231, 9.63, 19.452], [4.352, 4.453, 15.902], [5.478, 3.326, 13.233], [9.08, 7.837, 19.353], [4.895, 2.296, 15.734]]}, "run_times": ["melt and quench of 2 cells with the learned potential PET-MAD, 64 runs (165 atoms): 2,116 to 9,102 s each on 4 vCPUs (AMD EPYC, Intel Xeon).", "r²SCAN relaxation, 128 runs (165 atoms): 138 to 1,027 s each on 16 vCPUs (AMD EPYC, Intel Xeon).", "HSE06 single point, 4 runs (165 atoms): 750 to 912 s each on 16 vCPUs (Intel Xeon)."]}